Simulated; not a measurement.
{"formula": "SrHf2N3", "space_group": "Immm", "property": "relaxed structure and formation energy", "method": {"name": "r²SCAN", "program": "dft", "known_error": "On compounds other than oxides and halides in our tests, it missed measured formation enthalpies by 0.06 eV per atom and volumes by 1.6% on average. Its competing phases and elements may have used any of our builds. Put on one zero, their energies agreed within 0.13 meV per atom in nine of ten, but about one magnetic run in fifty ended in another state."}, "notes": ["A learned potential took the relaxation's first steps, and DFT finished it. No distortion of lower symmetry was looked for, except any that an order of spins or orbitals brings, so the crystal may be unstable against one.", "The values with spin–orbit coupling rest on a further run, with no atom moved. All the others leave it out.", "The hull is built from a list of measured and predicted phases of these elements, in the same method. Most of those were relaxed by a learned potential and then loosely by DFT, which in a few left the potential's cell as it was.", "In our tests the cohesive energies of 22 transition metals missed by 0.4 eV per atom on average, and a compound carries its elements' errors in proportion.", "The states at the Fermi level are averaged over about 0.1 eV.", "A label such as N1 counts that element's sites, in the structure's order.", "The formation energy is relative to fcc Sr (ferromagnetic in r²SCAN, unlike the real metal; the moments lower that metal by about 8 meV per Sr atom), hcp Hf and N₂ molecules."], "structure": {"cell": {"a": 3.57, "b": 4.422, "c": 11.112}, "sites": [["Sr", "2a", 0, 0, 0], ["Hf", "4i", 0, 0, 0.3142], ["N", "2c", 0.5, 0.5, 0], ["N", "4j", 0.5, 0, 0.2057]], "relaxed_in": "r²SCAN", "before_relaxation": {"source": "a calculated one from the Alexandria database", "space_group": "Immm", "cell": {"a": 3.585, "b": 4.441, "c": 11.161}, "sites": [["Sr", "2a", 0, 0, 0], ["Hf", "4i", 0, 0, 0.314], ["N", "2c", 0.5, 0.5, 0], ["N", "4j", 0.5, 0, 0.2057]]}}, "values": {"formation_energy_eV_per_atom": -1.68, "energy_above_hull_meV_per_atom": 43, "cohesive_energy_eV_per_atom": 6.49, "band_gap_eV": 0.0, "states_at_fermi_level_per_eV_per_atom": 0.27, "unenhanced_sommerfeld_coefficient_mJ_per_K2_per_mol_of_atoms": 0.64, "density_g_per_cm3": 9.21, "volume_Å3_per_atom": 14.62, "magnetic_order": "none", "formation_energy_with_spin_orbit_eV_per_atom": -1.678, "band_gap_with_spin_orbit_eV": 0.0, "states_at_fermi_level_with_spin_orbit_per_eV_per_atom": 0.28, "dimensions_of_bonding": 3, "is_polar": false, "nearest_neighbours_Å": {"Hf–N": 2.06, "Sr–N": 2.84}, "neighbours": {"Sr": "8 N (4 at 2.84 and 4 at 2.90 Å) [SrN₈ cube]", "Hf": "5 N (1 at 2.06, 2 at 2.15 and 2 at 2.22 Å), 6 Hf (4 at 3.18 and 2 at 3.57 Å) and 5 Sr (1 at 3.49 and 4 at 3.51 Å) [HfN₅ trigonal bipyramid]", "N1": "2 Hf at 2.06 Å (180° apart) and 4 Sr at 2.84 Å", "N2": "4 Hf (2 at 2.15 and 2 at 2.22 Å) and 2 Sr at 2.90 Å"}, "shortest_distances_of_other_pairs_Å": {"Sr–Sr": 3.57}, "lowest_mixture_of_other_formulas": [{"formula": "SrHfN2", "space_group": "P4/nmm", "share_of_atoms": 0.667, "formation_energy_eV_per_atom": -1.616, "structure_is_from": "the Materials Project"}, {"formula": "HfN", "space_group": "P6_3/mmc", "share_of_atoms": 0.333, "formation_energy_eV_per_atom": -1.918, "structure_is_from": "OQMD"}], "energy_above_that_mixture_meV_per_atom": 37}, "notes_on_the_results": {"notes": ["Through its 8 N, Sr shares faces with 2 Sr, edges with 2 Sr and 10 Hf, and corners with 4 Sr and 4 Hf. Through its 5 N, Hf shares edges with 5 Sr and 4 Hf, and corners with 2 Sr and 5 Hf (Hf–N–Hf 112 to 180°).", "The crystal lies 43 meV per atom above another structure of this formula, one from our own calculations in space group P-3m1. That structure has a formation energy of −1.723 eV per atom and 13.3 Å³ per atom, and is listed with 6 atoms in its primitive cell. On its own mesh of k-points, that structure's gap is zero in r²SCAN.", "The HfN in the mixture lies 39 meV per atom below a measured form, which is in space group Fm-3m (COD 1539063).", "The relaxed crystal is itself among the listed phases, one from Alexandria.", "No lower state came from starting with parallel spins."]}, "run_times": {"relaxation_and_ground_state": ["The learned potential PET-MAD, first guess at the structure, which DFT may not use (6 atoms): 9 s on 4 vCPUs (Intel Xeon).", "r²SCAN single point, 2 runs (6 atoms): 9 s (120 k-points, spin-polarised) and 11 s (432 k-points, light settings) on 4 vCPUs (Intel Xeon Platinum 8488C).", "r²SCAN single point (6 atoms, 432 k-points, spin-polarised, light settings): 3 s on one H100 GPU.", "r²SCAN single point, 2 runs (6 atoms): 8 s (1,125 k-points) and 8 s (432 k-points, spin-polarised, light settings) on 16 vCPUs (Intel Xeon).", "r²SCAN relaxation (6 atoms, 480 k-points, 6 steps): 10 s on 4 vCPUs (Intel Xeon 6975P-C).", "r²SCAN single point with band energies (6 atoms, 540 k-points, bands at 408 k-points): 3 s on one H100 GPU.", "r²SCAN single point with density of states (6 atoms, 243 k-points, 1,944-point k-mesh for the density of states): 7 s on 4 vCPUs (Intel Xeon 6975P-C).", "r²SCAN+SOC single point with density of states (6 atoms, 243 k-points, 1,944-point k-mesh for the density of states): 13 s on 16 vCPUs (AMD EPYC).", "Together these used 11 vCPU-minutes and 6 s of an H100."]}}